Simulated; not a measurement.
{"formula": "VMnNi2", "space_group": "I4/mmm", "property": "magnetic moments under pressure", "method": {"name": "r²SCAN, from cells of slightly less and more volume with the shape and atoms relaxed, at 0 K", "program": "dft", "known_error": "In our tests of r²SCAN on three strongly magnetic metals, the net moment's fall with pressure was within 12% of the measured one in two of them, but three times too small in YFe₂, and in 29 crystals whose d ln m/d ln V was 1 or more, another meta-GGA found no magnetic order in half, and typically differed by a factor of two in the rest."}, "notes": ["r²SCAN can give V, Cr or Mn moments that are too large, or that the real metal lacks, and may then make it far too soft. In one test, on ten metals in which a third or more of the atoms were of those elements and had at least 1 μB, three bulk moduli were 24 to 43% below the measured ones, and the rest within 18%.", "The remaining notes are on the crystal's structure and ground state.", "r²SCAN can give a metal moments that are too large, or that the real one lacks, and can choose the wrong order."], "values": {"log_moment_slope_with_log_volume": 1.27, "hydrostatic_bulk_modulus_GPa": 168}, "structure": {"cell": {"a": 3.599, "c": 7.243}, "sites": [["V", "2a", 0, 0, 0], ["Mn", "2b", 0, 0, 0.5], ["Ni", "4d", 0, 0.5, 0.25]], "relaxed_in": "r²SCAN", "starting_structure": "a calculated one from the Alexandria database"}, "ground_state": {"method": "r²SCAN", "program": "dft", "energy_above_hull_meV_per_atom": 29, "magnetic_order": "antiferromagnetic"}, "notes_on_the_results": {"notes": ["With 2% less and more volume (steps of 0.02 in ln V), and the shape and atoms relaxed, in the same magnetic order, the pressure changes by +3.52 and −3.20 GPa, which is a bulk modulus of 168 GPa. Each 1% of volume changes a by 0.41% and c by 0.18%.", "The integral of the spin density's size, which is 1.35 μB per atom, changes by −2.58% when squeezed and by +2.52% when stretched, so d ln m/d ln V is 1.27.", "The remaining notes are on the crystal's structure and ground state.", "The crystal lies 29 meV per atom above another structure of this formula, one from Alexandria in space group P4/mmm."]}, "run_times": {"this_property": ["r²SCAN relaxation in a fixed cell, 5 runs (8 atoms, 968 k-points, spin-polarised, 1 step): 14 to 18 s each on 16 vCPUs (Intel Xeon), summing to 78 s."]}}